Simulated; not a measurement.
{"formula": "AuScTe2", "space_group": "P-42_1m", "property": "second-order optical susceptibility", "method": {"name": "r²SCAN perturbation theory to third order, for the electrons at low frequency with the ions held, on the structure from r²SCAN+rVV10", "program": "The DFT code, with our own scripts for the figures over directions", "known_error": "The error of these figures isn't known, since our tests against measurement counted no such run."}, "notes": ["The response has local fields but no excitons, and keeps r²SCAN's own gap, which is about 0.3 eV on its k-mesh, though a mesh can miss the band edges.", "If spin–orbit coupling, which this response leaves out, makes the real gap narrower than r²SCAN's is without it, the electrons' response is probably larger, and if it closes or inverts the gap these values don't hold.", "The remaining notes are on the crystal's structure and ground state.", "The ground state's two gaps alone don't show whether spin–orbit coupling has inverted the bands.", "Without spin–orbit coupling, a narrow gap in r²SCAN+rVV10 of a compound of Sb, Te, Hg or Tl can be too wide as well as too narrow.", "With spin–orbit coupling a gap in r²SCAN+rVV10 is usually too narrow, unless the bands are inverted, so it needn't be nearer the real one than the gap without."], "caution": "Some of these results are doubtful; see the notes after them.", "values": {"powder_d_pm_per_V": null, "largest_d_with_pump_and_harmonic_polarised_alike_pm_per_V": null}, "structure": {"cell": {"a": 6.575, "c": 4.742}, "sites": [["Au", "2a", 0, 0, 0], ["Sc", "2c", 0, 0.5, 0.1677], ["Te", "4e", 0.1998, 0.6998, 0.6944]], "relaxed_in": "r²SCAN+rVV10", "starting_structure": "a calculated one from the Alexandria database"}, "ground_state": {"method": "r²SCAN+rVV10", "program": "dft", "energy_above_hull_meV_per_atom": 61, "magnetic_order": "none"}, "notes_on_the_results": {"notes": ["This run failed a check, so its figures are only in these notes, as calculated, and aren't given as values. In r²SCAN+rVV10 the least direct gap is only 0.32 eV, under our limit of 0.7 eV, below which a response of third order depends strongly on the gap, and may not be converged.", "d = χ⁽²⁾/2 in pm/V, with x, y and z along a, b and c: d₁₄ = −149, and symmetry gives the rest.", "Kurtz and Perry's root mean square over orientations, as for a powder, is 126 pm/V. With the pump and its harmonic polarised alike, d reaches 172 pm/V, at θ = 55° from z and φ = 45° from x.", "The electrons' refractive index at low frequency is 4.195 for light polarised across c and 3.734 along it. Miller's ratio, the powder's d over the cube of the mean susceptibility of 15.4, is 0.035 pm/V. The run bounds its own numerical error at 0.34 pm/V in an entry of d."]}, "run_times": {"this_property": ["r²SCAN DFPT Raman tensors and χ⁽²⁾ with their ground state (8 atoms, 80 k-points, 441-point k-mesh for the density and further k-points of its own for the field's response): 10 min on 16 vCPUs (Intel Xeon)."]}}